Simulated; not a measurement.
{"formula": "Rb3KAu2As2", "space_group": "Pm", "property": "band gap under pressure", "method": {"name": "r²SCAN+rVV10, from cells of slightly less and more volume with the shape and atoms relaxed, at 0 K", "program": "dft", "known_error": "In our tests of r²SCAN on nine mostly stiff crystals without moments, the gap's dE/d ln V was on average 1.0 eV from the measured one and its dE/dP 7 meV per GPa, though a soft crystal's error per GPa can be many times that."}, "notes": ["The slopes leave out spin–orbit coupling, which can change them.", "The remaining notes are on the crystal's structure and ground state.", "The gap in r²SCAN+rVV10 is typically 20 to 30% too narrow, by our tests."], "caution": "Some of these results are doubtful; see the notes after them.", "values": {"gap_slope_with_pressure_meV_per_GPa": -27.7, "gap_slope_with_log_volume_eV": 0.62, "least_direct_gap_slope_with_log_volume_eV": 0.62, "hydrostatic_bulk_modulus_GPa": 22.3}, "structure": {"cell": {"a": 6.307, "b": 6.302, "c": 6.504, "beta": 106.22}, "sites": [["Rb", "1a", 0, 0, 0], ["Rb", "1a", 0.3486, 0, 0.6633], ["Rb", "1b", 0.0581, 0.5, 0.3458], ["K", "1b", 0.7106, 0.5, 0.6796], ["Au", "2c", 0.5289, 0.2503, 0.1771], ["As", "1a", 0.7772, 0, 0.4328], ["As", "1b", 0.2882, 0.5, 0.9138]], "relaxed_in": "r²SCAN+rVV10", "starting_structure": "a calculated one from the Open Quantum Materials Database"}, "ground_state": {"method": "r²SCAN+rVV10", "program": "dft", "energy_above_hull_meV_per_atom": 3, "band_gap_eV": 1.2, "band_gap_with_spin_orbit_eV": 1.11, "magnetic_order": "none"}, "notes_on_the_results": {"notes": ["With 2% less and more volume (steps of 0.02 in ln V), and the shape and atoms relaxed, the pressure changes by +0.47 and −0.42 GPa, which is a bulk modulus of 22.3 GPa. Each 1% of volume changes a by 0.23%, b by 0.57% and c by 0.28%, and the angles too.", "The r²SCAN+rVV10 gap changes by −13 meV when squeezed and by +11 meV when stretched, so dE/d ln V is 0.62 eV and dE/dP is −27.7 meV per GPa.", "The gap stays direct, so the least direct gap has nearly the same slope.", "A slope of under 1 eV in the volume is within the method's error, so even its sign is unsure."]}, "run_times": {"this_property": ["r²SCAN+rVV10 relaxation in a fixed cell, 7 runs (8 atoms, 144 k-points): from 13 s (2 steps) to 25 s (4 steps) on 16 vCPUs (Intel Xeon), summing to 2.5 min.", "r²SCAN+rVV10 single point with band energies, 3 runs (8 atoms, 36 k-points): from 21 s to 33 s (both of those: bands at 46 k-points) on 4 vCPUs (Intel Xeon), summing to 79 s.", "Together these used 45 vCPU-minutes."]}}